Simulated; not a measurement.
{"formula": "TlBiMn2O6", "space_group": "R3", "property": "orbital make-up of the electronic states", "method": {"name": "r²SCAN+U (U = 1.7 eV on Mn), with Löwdin's projections of the states", "program": "our DFT code", "known_error": "In our tests on eleven compounds of Cr to Ni, VASP's U, which acts on other orbitals than our DFT code's, gave the d states 1 to 9 points more of the valence edge, in one made the lowest empty state another band's, and moved the d states' centre up by up to 0.4 eV and the anion's p down by up to 0.6 in the five where those were compared, while another choice of orbitals often changes a share by 10 to 60% of itself."}, "notes": ["Our DFT code projects the states on free atoms' orbitals, made orthogonal by Löwdin's method, and our own script averages over energy, so counts and shares are approximate.", "A shell's centre is the mean energy of the middle 80% of its filled states, over all its element's atoms, and its marks are the means around their 10% and 90% points. Its count includes its share of the bonds, so a formally empty shell has one too.", "What a shell has below the lowest energy that is counted, as in the 2s bands of N, O and F, is left out, so its count can be short.", "Energies are from the valence-band top, and states are counted down to −12 eV, or −17 for Tl 6s and Bi 6s. A shell may have gaps between its marks, so its centre is a mean and needn't be a level. Weight in a distant band can pull a mark far out, and the centre too.", "The U lowers the filled states of the shell that it acts on and raises the empty ones, so these figures depend on its size.", "The shares of the highest filled and the lowest empty state are means over any states that are degenerate with them. Those within 0.3 eV can differ, since a flatter band nearby can outweigh that state.", "The rest of the states lies in shells that aren't named, such as most elements' outer s, or in no orbital, as between the atoms. Most metals' empty p shells aren't projected on, so their neighbours' counts and shares take in part of that weight.", "These states are calculated without spin–orbit coupling, which would split Bi 6p and Tl 6p.", "The remaining notes are on the crystal's structure and ground state.", "In our tests on oxides of divalent Mn or Ni, the gap in r²SCAN with a U was mostly too narrow, by up to 1.8 eV.", "r²SCAN+U can choose the wrong magnetic order, or give one to a crystal that really has none."], "caution": "The crystal's structure or ground state is in some doubt; see the notes after the results.", "structure": {"cell": {"a": 5.496, "c": 13.771}, "sites": [["Tl", "3a", 0, 0, 0], ["Bi", "3a", 0, 0, 0.4997], ["Mn", "3a", 0, 0, 0.2252], ["Mn", "3a", 0, 0, 0.7256], ["O", "9b", 0.0772, 0.3647, 0.2993], ["O", "9b", 0.0872, 0.757, 0.7986]], "relaxed_in": "r²SCAN+U (U = 1.7 eV on Mn)", "starting_structure": "a calculated one from the Alexandria database"}, "values": {"filled_shells": {"Tl 6s": {"electrons_per_atom": 0.9, "centre_eV": -6.83, "lower_mark_eV": -7.7, "upper_mark_eV": -3.9}, "Tl 6p": {"electrons_per_atom": 0.7, "centre_eV": -4.72, "lower_mark_eV": -6.8, "upper_mark_eV": -2.6}, "Bi 6s": {"electrons_per_atom": 1.8, "centre_eV": -9.38, "lower_mark_eV": -11.1, "upper_mark_eV": -1.9}, "Bi 6p": {"electrons_per_atom": 1.3, "centre_eV": -4.91, "lower_mark_eV": -6.7, "upper_mark_eV": -2.6}, "Mn 3d": {"electrons_per_atom": 4.9, "centre_eV": -4.13, "lower_mark_eV": -6.5, "upper_mark_eV": -1.3}, "O 2p": {"electrons_per_atom": 5.0, "centre_eV": -4.03, "lower_mark_eV": -6.6, "upper_mark_eV": -1.9}}, "shares_within_0.3_eV_of_the_valence_band_top_percent": {"O 2p": 47, "Mn 3d": 47, "Bi 6s": 1, "Tl 6s": 1, "the rest": 4}, "shares_within_0.3_eV_of_the_conduction_band_bottom_percent": {"O 2p": 39, "Mn 3d": 33, "Tl 6s": 13, "Bi 6p": 2, "Tl 6p": 2, "Bi 6s": 1, "the rest": 11}, "shares_of_the_highest_filled_state_percent": {"O 2p": 49, "Mn 3d": 46, "the rest": 4}, "shares_of_the_lowest_empty_state_percent": {"Tl 6s": 39, "O 2p": 38, "Mn 3d": 4, "Bi 6s": 2, "Tl 6p": 2, "Bi 6p": 2, "the rest": 13}, "other_spins_edge_below_the_valence_band_top_eV": 1.15, "other_spins_edge_above_the_conduction_band_bottom_eV": 0.03, "top_and_bottom_have_opposite_spins": true}, "ground_state": {"method": "r²SCAN+U", "program": "our DFT code", "energy_above_hull_meV_per_atom": 83, "magnetic_order": "ferromagnetic"}, "notes_on_the_results": {"notes": ["The remaining notes are on the crystal's structure and ground state.", "The electrons with a U may settle in several states, and this is the lowest that a search found in this cell."]}, "run_times": {"this_property": ["Our DFT code, r²SCAN+U single point with density of states (10 atoms, 7×7×7 k-mesh, 13×13×13 k-mesh for the density of states, spin-polarised): 49 s on 16 vCPUs (AMD EPYC)."]}}